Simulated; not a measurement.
{"formula": "SrH2", "space_group": "Pnma", "property": "an error bar on a formation energy", "method": {"name": "BEEF-vdW's ensemble, starting from the crystal as relaxed in r²SCAN", "program": "VASP 6.6.1", "settings": {"compare": "elements"}, "run_in": "BEEF-vdW", "as_run": ["Energies in BEEF-vdW, by VASP. Each spread is one standard deviation over its ensemble of functionals, with the structures and densities held.", "The crystal was relaxed again in BEEF-vdW, and its volume grew by 3.5%."], "by_quantity": ["formation energy: BEEF-vdW, with its ensemble's spread"], "in_general": "The crystal, its elements and competing phases are relaxed in BEEF-vdW, which has an ensemble of variants (Wellendorff et al., 2012). All variants are GGAs with the same dispersion, so their spread misses shared errors. Of our 124 nonmagnetic compounds, 65% had a measured enthalpy within one spread. BEEF-vdW's formation enthalpies averaged 0.18 eV per atom too shallow for insulators, 0.12 for carbides, nitrides and borides, and about right for intermetallics. VASP gives the energies, their parts, forces and stresses, and ASE makes the ensemble's members from the parts. Our own scripts step the structures to their minima, take differences between phases, and work out the members' spread and shares."}, "notes": ["Energies in BEEF-vdW, by VASP. Each spread is one standard deviation over its ensemble of functionals, with the structures and densities held.", "It wasn't set against any competing phase."], "structure": {"cell": {"a": 6.347, "b": 3.842, "c": 7.301}, "sites": [["Sr", "4c", 0.2393, 0.25, 0.1119], ["H", "4c", 0.3551, 0.25, 0.4281], ["H", "4c", 0.473, 0.25, 0.8224]], "relaxed_in": "r²SCAN", "starting_structure": "a measured one, of the deuterated compound, from the Crystallography Open Database"}, "values": {"formation_energy_in_BEEF-vdW_in_eV_per_atom": -0.575, "spread_of_the_formation_energy_over_BEEF-vdW's_ensemble_in_eV_per_atom": 0.164}, "notes_on_the_results": {"notes": ["The crystal was relaxed again in BEEF-vdW, and its volume grew by 3.5%.", "Formation energy: −0.575 eV per atom, with a spread of 0.164, from fcc Sr (space group Fm-3m) and H₂ molecules."], "on_the_method": {"uncertainty_of_the_calculation": {"formation energy": "0.16 eV per atom"}}}, "run_times": {"this_calculation": ["VASP, BEEF-vdW single point, 2 runs (12 atoms): 26 s (45 k-points, light settings) and 70 s (108 k-points) on 16 vCPUs (AMD EPYC).", "The learned potential PET-OMat, finite-difference Hessian to precondition DFT's relaxation (12 atoms): 9 s on 4 vCPUs (Intel Xeon).", "VASP, BEEF-vdW relaxation (12 atoms, 45 k-points, 3 steps): 87 s on 16 vCPUs (Intel Xeon).", "VASP, BEEF-vdW single point with its error ensemble, 3 runs: from 16 s (1 atom, 2,000 k-points) to 2.4 min (2 atoms, 1 k-point) on 16 vCPUs (AMD EPYC), summing to 3.6 min.", "Together these used 1.8 vCPU-hours."]}}